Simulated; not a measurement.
{"formula": "LiMnPO4", "space_group": "Cmcm", "property": "band gap and magnetic moments under pressure", "method": {"name": "r²SCAN+U (U = 1.7 eV on Mn), from cells of slightly less and more volume with the shape and atoms relaxed, at 0 K", "program": "dft", "known_error": "In our tests of r²SCAN on nine mostly stiff crystals without moments, the gap's dE/d ln V was on average 1.0 eV from the measured one and its dE/dP 7 meV per GPa, though a soft crystal's error per GPa can be many times that, and those tests say nothing of a magnet's slopes."}, "notes": ["The remaining notes are on the crystal's structure and ground state.", "In our tests on oxides of divalent Mn or Ni, the gap in r²SCAN with a U was mostly too narrow, by up to 1.8 eV.", "r²SCAN+U can choose the wrong magnetic order, or give one to a crystal that really has none."], "caution": "Some of these results are doubtful; see the notes after them.", "values": {"gap_slope_with_pressure_meV_per_GPa": 16.1, "gap_slope_with_log_volume_eV": -1.82, "least_direct_gap_slope_with_log_volume_eV": -0.64, "log_moment_slope_with_log_volume": 0.07, "hydrostatic_bulk_modulus_GPa": 114}, "structure": {"cell": {"a": 5.59, "b": 8.386, "c": 6.227}, "sites": [["Li", "4c", 0, 0.3354, 0.25], ["Mn", "4a", 0, 0, 0], ["P", "4c", 0, 0.6459, 0.25], ["O", "8f", 0, 0.2521, 0.5473], ["O", "8g", 0.2214, 0.5316, 0.25]], "relaxed_in": "r²SCAN+U (U = 1.7 eV on Mn)", "starting_structure": "a calculated one from the Materials Cloud three-dimensional crystals database, as copied in the data set Massive Atomic Diversity"}, "ground_state": {"method": "r²SCAN+U", "program": "dft", "energy_above_hull_meV_per_atom": 17, "band_gap_eV": 4.36, "magnetic_order": "antiferromagnetic"}, "notes_on_the_results": {"notes": ["With 2% less and more volume (steps of 0.02 in ln V), and the shape and atoms relaxed, in the same magnetic order, the pressure changes by +2.39 and −2.15 GPa, which is a bulk modulus of 114 GPa. Each 1% of volume changes a by 0.29%, b by 0.29% and c by 0.42%.", "The r²SCAN+U gap changes by +35 meV when squeezed and by −38 meV when stretched, so dE/d ln V is −1.82 eV and dE/dP is 16.1 meV per GPa.", "The least direct gap changes by +12 meV when squeezed and by −14 meV when stretched, so its dE/d ln V is −0.64 eV and its dE/dP is 5.6 meV per GPa.", "The integral of the spin density's size, which is 0.70 μB per atom, changes by −0.14% when squeezed and by +0.14% when stretched, so d ln m/d ln V is 0.07.", "A slope of under 1 eV in the volume is within the method's error, so even its sign is unsure.", "The remaining notes are on the crystal's structure and ground state.", "The crystal lies 17 meV per atom above another structure of this formula, a measured one (COD 9011037) in space group Pnma."]}, "run_times": {"this_property": ["r²SCAN+U relaxation in a fixed cell, 6 runs (14 atoms, 288 k-points, spin-polarised): from 14 s (2 steps) to 35 s (5 steps) on 16 vCPUs (AMD EPYC), summing to 2.6 min.", "r²SCAN+U single point with band energies, 3 runs (14 atoms, 288 k-points, spin-polarised): from 15 s (bands at 44 k-points) to 18 s (bands at 73 k-points) on 16 vCPUs (AMD EPYC), summing to 51 s.", "Together these used 56 vCPU-minutes."]}}